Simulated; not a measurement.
{"formula": "LiBiI4", "space_group": "P2/m", "property": "Bader charges", "method": {"name": "r²SCAN+rVV10, with Bader's analysis of the density", "program": "our DFT code", "known_error": "In our tests on over 100 crystals, our DFT code's and VASP's mean charges of an element differed by 0.01 e in the median, and by about 0.3 e at most, in perchlorates, where our DFT code's match a calculation with all the electrons."}, "notes": ["Sites are numbered by element in the order of the structure's list, and are given only where an element's atoms differ by 0.05 e or more.", "A Bader charge is not an oxidation state: in a salt it's usually smaller, and in an alloy it also counts how the atoms share the space.", "Our own script averages the atoms' charges, and gives any maximum of the density on a bond between two like atoms of a non-metal or metalloid to those atoms.", "The values leave out spin–orbit coupling.", "The remaining notes are on the crystal's structure and ground state.", "Without spin–orbit coupling, the gap in r²SCAN+rVV10 of a compound of Pb, Bi or Po can be far wider than the real one, as it is in PbTe and Bi₂Te₃.", "With spin–orbit coupling a gap in r²SCAN+rVV10 is usually too narrow, so it needn't be nearer the real one than the gap without."], "values": {"mean_charges_e": {"Li": 0.91, "Bi": 1.19, "I": -0.52}, "charges_of_unlike_sites_e": {"I1": -0.44, "I2": -0.61}, "mean_basin_volumes_Å3": {"Li": 4.2, "Bi": 24.2, "I": 48.7}}, "structure": {"cell": {"a": 7.456, "b": 4.317, "c": 7.37, "beta": 108.92}, "sites": [["Li", "1a", 0, 0, 0], ["Bi", "1e", 0.5, 0.5, 0], ["I", "2m", 0.2461, 0, 0.7364], ["I", "2n", 0.2361, 0.5, 0.242]], "relaxed_in": "r²SCAN+rVV10", "starting_structure": "a calculated one from the Alexandria database"}, "ground_state": {"method": "r²SCAN+rVV10", "program": "our DFT code", "energy_above_hull_meV_per_atom": 18, "magnetic_order": "none"}, "notes_on_the_results": {"notes": ["The remaining notes are on the crystal's structure and ground state.", "The crystal lies 18 meV per atom above another structure of this formula, one from our own calculations in space group P2/c."]}, "run_times": {"this_property": ["Our DFT code, r²SCAN+rVV10 single point with Bader charges (6 atoms, 168 k-points): 15 s on 4 vCPUs (AMD EPYC)."]}}